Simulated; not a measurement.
{"formula": "K4YAc3O8", "space_group": "R-3m", "property": "refractive index and optical absorption", "method": {"name": "r²SCAN with spin–orbit coupling, by independent particles, with the shift that would give HSE06's gap without the coupling, and without excitons, local fields or phonons", "program": "dft", "known_error": "In our tests it missed 15 measured gaps of compounds of Tl, Pb or Bi by 0.4 eV on average, mostly too low, and eight refractive indices were 4% too high."}, "notes": ["Each transition is smeared by 0.1 eV, which limits how well an onset is placed.", "The remaining notes are on the crystal's structure and ground state.", "The gap in r²SCAN is typically 20 to 30% too narrow, by our tests.", "With spin–orbit coupling a gap in r²SCAN is usually too narrow, so it needn't be nearer the real one than the gap without."], "structure": {"cell": {"a": 7.511, "c": 18.76}, "sites": [["K", "3a", 0, 0, 0], ["K", "9e", 0.5, 0, 0], ["Y", "3b", 0, 0, 0.5], ["Ac", "9d", 0.5, 0, 0.5], ["O", "6c", 0, 0, 0.2335], ["O", "18h", 0.1568, 0.8432, 0.5641]], "relaxed_in": "r²SCAN", "starting_structure": "a calculated one from the Alexandria database"}, "values": {"refractive_index_at_long_wavelengths": 1.83, "electronic_permittivity": 3.34, "refractive_index_at_589_nm": 1.86, "refractive_index_at_589_nm_by_polarisation": {"across c": 1.89, "along c": 1.8}, "birefringence_at_long_wavelengths": 0.074, "birefringence_at_589_nm": 0.081, "abbe_number": 36, "onset_of_direct_absorption_at_1_per_μm_eV": 4.71, "onset_above_band_gap_eV": 0.55, "onset_of_direct_absorption_at_10_per_μm_eV": 5.41, "direct_absorption_at_589_nm_per_μm": 0, "efficiency_of_an_ideal_solar_cell_0.5_μm_thick_by_direct_absorption_percent": 0.0}, "ground_state": {"method": "r²SCAN", "program": "dft", "energy_above_hull_meV_per_atom": 30, "magnetic_order": "none"}, "notes_on_the_results": {"notes": ["Every transition is moved up by 0.84 eV, which without the coupling would make the least direct gap 4.44 eV, as in HSE06. The coupling narrows r²SCAN's least direct gap by 0.27 eV, to 3.33 eV, which the shift makes 4.16 eV. It narrows r²SCAN's band gap by 0.27 eV, and the same change turns the 4.44 eV in HSE06 into 4.16 eV. The calculated cell is nearly 4 copies of a smaller one, whose bands it folds together, so the least direct gap here may be an indirect gap of that smaller cell.", "Direct absorption that is under 1 per μm, but can still matter in a thick piece, begins at the least direct gap of 4.16 eV.", "Some polarisation reaches 1 per μm at 4.64 eV, and at 5.08 eV all of them do, a spread of 0.45 eV. By axis, it is first reached at 4.64 eV across c and 5.08 eV along c.", "Up to 11 eV, the mean ε₂, smoothed by 0.1 eV, has peaks of 3.7 at 8.6 eV and 3.8 at 10.1 eV.", "Without the coupling, by the same functional and shift, absorption would reach 1 per μm at 4.80 eV, which is 0.36 eV above its band gap of 4.44 eV; the spread between polarisations would be 0.35 eV; the index at 589 nm would be 1.86; the Abbe number would be 35.9; a film's efficiency would be 0.0%.", "The onsets share the error of HSE06's gap. In our tests on crystals other than halides to which it gave 4 to 6 eV, HSE06 missed 14 measured band gaps by 0.4 eV on average, nearly always too narrow, and 28 edges of absorption by as much, either way."]}, "run_times": {"this_property": ["HSE06 single point with band energies (16 atoms, 16 k-points, bands at 2 k-points): 36 s on 16 vCPUs (Intel Xeon).", "r²SCAN+SOC single point with band energies (16 atoms, 3×3×3 k-mesh, with a search for the band edges over many further k-points): 2.3 min on 16 vCPUs (Intel Xeon).", "r²SCAN+SOC single point with independent-particle optics (16 atoms, 50 k-points, 3,200-point k-mesh for the optics, 202 empty bands): 52 min on 32 vCPUs (Intel Xeon).", "r²SCAN single point with independent-particle optics (16 atoms, 50 k-points, 3,200-point k-mesh for the optics, 101 empty bands): 7.2 min on 16 vCPUs (Intel Xeon).", "r²SCAN single point with independent-particle optics (16 atoms, 4×4×4 k-mesh, 101 empty bands, k·p interpolation between the k-points): 28 min on 4 vCPUs (Intel Xeon).", "Together these used 32 vCPU-hours."]}}